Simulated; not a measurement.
{"formula": "BaBi6O4(PO4)4", "space_group": "P-1", "property": "Seebeck coefficient against doping and temperature", "of": {"carriers": "electrons"}, "method": {"name": "Boltzmann equation at a constant relaxation time, on HSE06's bands with spin–orbit coupling, as our own script fitted them to its levels and r²SCAN's", "program": "The DFT code and BoltzTraP2 26.3.1", "known_error": "In our only tests with gaps over 1 eV in r²SCAN, on three oxides and TiCoSb, whose gaps reach 2.2 eV, it fell short of all 14 measured coefficients, typically by a third."}, "notes": ["BoltzTraP2 interpolated the bands from 296 k-points that symmetry leaves distinct, and misses further points near the edges by about 1 meV.", "Each mass is that of one parabolic band with as many electrons and the same conductivity or Seebeck coefficient.", "While one sign of carrier conducts, the coefficient depends on how the relaxation time changes with energy, and not on its length. The second set of values has scattering in proportion to the density of states, which in doped crystals missed measurements by more, nearly always falling short, and sometimes had the wrong sign.", "The highest power factor is sought among the dopings of 10¹⁷ to 10²¹ per cm³ that give the coefficient the carriers' own sign, and leave the Fermi level within 0.5 eV of the gap.", "Doping only moves the Fermi level in the static crystal's bands, which is crude at 10²¹ per cm³. Phonon drag and polarons are left out, and whether the crystal can be so doped or so heated isn't calculated.", "The remaining notes are on the crystal's structure and ground state.", "With spin–orbit coupling a gap in r²SCAN is usually too narrow, so it needn't be nearer the real one than the gap without."], "caution": "Some of these results are doubtful; see the notes after them.", "structure": {"cell": {"a": 7.075, "b": 7.676, "c": 9.205, "alpha": 107.59, "beta": 92.55, "gamma": 111.82}, "sites": [["Ba", "1a", 0, 0, 0], ["Bi", "2i", 0.2011, 0.6923, 0.6705], ["Bi", "2i", 0.3268, 0.1181, 0.5082], ["Bi", "2i", 0.4378, 0.7902, 0.0833], ["P", "2i", 0.0441, 0.2714, 0.7541], ["P", "2i", 0.3533, 0.408, 0.2632], ["O", "2i", 0.041, 0.7796, 0.4182], ["O", "2i", 0.1332, 0.8209, 0.1644], ["O", "2i", 0.1386, 0.2836, 0.2879], ["O", "2i", 0.1507, 0.5006, 0.8328], ["O", "2i", 0.1985, 0.1718, 0.7582], ["O", "2i", 0.3304, 0.902, 0.8994], ["O", "2i", 0.3634, 0.3384, 0.0897], ["O", "2i", 0.3925, 0.6314, 0.3204], ["O", "2i", 0.4411, 0.9676, 0.6326], ["O", "2i", 0.4828, 0.6243, 0.6434]], "relaxed_in": "r²SCAN", "starting_structure": "a measured one from the Crystallography Open Database"}, "values": {"net_doping_per_cm3": [1e+18, 1e+19, 1e+20, 1e+21], "seebeck_coefficient_microvolt_per_K": {"300 K": [-683, -484, -286, -89], "600 K": [-727, -528, -329, -126], "900 K": [-748, -549, -350, -146]}, "seebeck_coefficient_with_scattering_by_density_of_states_microvolt_per_K": {"300 K": [-663, -464, -267, -76], "600 K": [-721, -523, -324, -128], "900 K": [-750, -551, -353, -153]}, "seebeck_coefficient_by_axis_microvolt_per_K": {"best conducting": {"300 K": [-681, -482, -284, -86], "600 K": [-720, -522, -323, -117], "900 K": [-737, -539, -340, -133]}, "second": {"300 K": [-688, -489, -291, -92], "600 K": [-738, -540, -342, -146], "900 K": [-771, -573, -375, -181]}, "third": {"300 K": [-718, -520, -325, -158], "600 K": [-810, -611, -413, -210], "900 K": [-820, -622, -422, -210]}}, "conductivity_over_relaxation_time_1e18_per_ohm_m_s": {"300 K": [0.0099, 0.099, 0.97, 7.9], "600 K": [0.0071, 0.071, 0.7, 5.8], "900 K": [0.0054, 0.054, 0.53, 4.6]}, "conductivity_over_relaxation_time_by_axis_1e18_per_ohm_m_s": {"best conducting": {"300 K": [0.025, 0.25, 2.4, 20], "600 K": [0.017, 0.17, 1.7, 14], "900 K": [0.013, 0.13, 1.2, 10]}, "second": {"300 K": [0.0042, 0.042, 0.42, 3.5], "600 K": [0.0032, 0.032, 0.31, 2.7], "900 K": [0.0026, 0.026, 0.26, 2.4]}, "third": {"300 K": [0.0007, 0.007, 0.069, 0.7], "600 K": [0.00084, 0.0084, 0.084, 0.88], "900 K": [0.00093, 0.0093, 0.093, 0.94]}}, "fermi_level_above_the_conduction_band_bottom_eV": {"300 K": [-0.16, -0.1, -0.03, 0.05], "600 K": [-0.35, -0.24, -0.12, 0.03], "900 K": [-0.57, -0.39, -0.21, -0.01]}, "conductivity_mass_in_electron_masses": {"300 K": [2.8, 2.8, 2.9, 3.6], "600 K": [4.0, 4.0, 4.1, 4.8], "900 K": [5.2, 5.2, 5.3, 6.2]}, "seebeck_mass_in_electron_masses": {"300 K": [4.3, 4.3, 4.2, 3.1], "600 K": [3.0, 3.0, 3.0, 2.4], "900 K": [2.4, 2.4, 2.3, 2.0]}, "highest_power_factor_over_relaxation_time_1e10_W_per_m_K2_s": {"300 K": 10, "600 K": 11, "900 K": 11}, "doping_at_that_power_factor_per_cm3": {"300 K": 3e+20, "600 K": 5e+20, "900 K": 6e+20}, "seebeck_coefficient_at_that_power_factor_microvolt_per_K": {"300 K": -187, "600 K": -195, "900 K": -199}, "gap_of_these_bands_eV": 4.35}, "ground_state": {"method": "r²SCAN", "program": "dft", "energy_above_hull_meV_per_atom": 0, "magnetic_order": "none"}, "notes_on_the_results": {"notes": ["The bands are r²SCAN's, corrected by a fit to HSE06's own levels at 37 k-points. Near the edges the fit misses a point that is left out of it by about 8 meV, on average.", "The bands have a gap of 4.35 eV, against a gap of 3.56 eV in r²SCAN with spin–orbit coupling.", "Within 0.3 eV of their bottom, the conduction bands have minima at Γ (one valley). Near the valence band's top the fit misses one of HSE06's own levels by 28 meV.", "The values without an axis are for grains of all orientations side by side. In so low a symmetry the axes are the conductivity's principal ones, which are found anew at each doping and temperature. It can conduct under 5% as well along the third as it does at best, so the coefficient there is of little use.", "The remaining notes are on the crystal's structure and ground state.", "Without spin–orbit coupling, a wide gap in r²SCAN of an oxide of Bi is typically within about 10% of the measured edge of absorption."]}, "run_times": {"this_property": ["r²SCAN+SOC single point with band energies, 7 runs (31 atoms, 24 k-points): from 30 s (bands at 7 k-points) to 85 s (bands at 65 k-points) on 16 vCPUs (AMD EPYC), summing to 7.6 min.", "Gaussian-process model of a hybrid's correction to the bands, 3 runs: 2 to 3 s each on 4 vCPUs (Intel Xeon), summing to 7 s.", "HSE06+SOC single point with band energies, 5 runs (31 atoms, 12 k-points, bands at 6 k-points, light settings): 1.8 to 2.3 min each on 32 vCPUs (AMD EPYC), summing to 11 min.", "BoltzTraP2, band interpolation and Boltzmann transport (31 atoms, 20 bands, 296 irreducible k-points): 4 s on 4 vCPUs (Intel Xeon).", "BoltzTraP2, band interpolation and search for valleys (31 atoms, 20 bands, 296 irreducible k-points): 2 s on 4 vCPUs (Intel Xeon).", "Together these used 7.8 vCPU-hours."]}}